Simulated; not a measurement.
{"formula": "Y3CoIn3Si2", "space_group": "P-62m", "property": "orbital make-up of the electronic states", "method": {"name": "r²SCAN, with Löwdin's projections of the states", "program": "our DFT code", "known_error": "In our tests on 61 crystals, our DFT code and VASP agreed within 0.05 eV on a centre and 1 point on a share nine times in ten, but another choice of orbitals often changes a share by 10 to 60% of itself, and typically moves a centre by 0.1 eV, or by 0.3 for an early metal's d and 0.7 for a metal's p."}, "notes": ["Our DFT code projects the states on free atoms' orbitals, made orthogonal by Löwdin's method, and our own script averages over energy, so counts and shares are approximate.", "A shell's centre is the mean energy of the middle 80% of its filled states, over all its element's atoms, and its marks are the means around their 10% and 90% points. Its count includes its share of the bonds, so a formally empty shell has one too.", "Energies are from the Fermi level, and states are counted down to −12 eV, or −17 for Y 4d, In 5s, In 5p and Si 3p. A shell may have gaps between its marks, so its centre is a mean and needn't be a level. Weight in a distant band can pull a mark far out, and the centre too.", "Densities of states are of both spins, and are converged to about 5%, except beside narrow peaks and in dips. Those at the Fermi level are averaged over about 0.1 eV, so beside a steep edge they take in its tail.", "The rest of the states lies in shells that aren't named, such as most elements' outer s, or in no orbital, as between the atoms. Most metals' empty p shells aren't projected on, so their neighbours' counts and shares take in part of that weight.", "The d shell of Y is wide enough to take in part of the neighbours' states, so its weight in the filled states and at the Fermi level can be too high.", "These states are calculated without spin–orbit coupling, which would split In 5p.", "The remaining notes are on the crystal's structure and ground state.", "r²SCAN puts the magnetic metals Cr, Fe and Co too low in energy beside many of their compounds, so one that has been made can seem unstable, most of all where that element is among its competing phases."], "caution": "The crystal's structure or ground state is in some doubt; see the notes after the results.", "values": {"filled_shells": {"Y 4d": {"electrons_per_atom": 2.2, "centre_eV": -2.53, "lower_mark_eV": -7.0, "upper_mark_eV": -0.6}, "Co 3d": {"electrons_per_atom": 7.9, "centre_eV": -1.73, "lower_mark_eV": -2.9, "upper_mark_eV": -0.8}, "In 5s": {"electrons_per_atom": 1.0, "centre_eV": -6.45, "lower_mark_eV": -9.4, "upper_mark_eV": -2.3}, "In 5p": {"electrons_per_atom": 2.2, "centre_eV": -3.49, "lower_mark_eV": -8.0, "upper_mark_eV": -1.1}, "Si 3p": {"electrons_per_atom": 3.0, "centre_eV": -2.96, "lower_mark_eV": -6.1, "upper_mark_eV": -1.2}}, "states_at_the_fermi_level_per_eV_per_atom": 0.22, "mean_states_per_eV_per_atom_in_ranges_from_the_fermi_level": {"−1.5 to 0 eV": 0.58, "−0.3 to 0 eV": 0.25, "0 to 0.3 eV": 0.28, "0 to 1.5 eV": 0.58}, "shares_at_the_fermi_level_percent": {"Y 4d": 56, "In 5p": 15, "Co 3d": 15, "Si 3p": 7, "In 5s": 2, "the rest": 6}, "states_at_the_fermi_level_per_eV_per_atom_of_its_element": {"Y 4d": 0.37, "Co 3d": 0.3, "In 5s": 0.011, "In 5p": 0.099, "Si 3p": 0.07}}, "structure": {"cell": {"a": 7.199, "c": 4.23}, "sites": [["Y", "3f", 0.4023, 0, 0], ["Co", "1a", 0, 0, 0], ["In", "3g", 0.7566, 0, 0.5], ["Si", "2d", "1/3", "2/3", 0.5]], "relaxed_in": "r²SCAN", "starting_structure": "a calculated one from the Alexandria database"}, "ground_state": {"method": "r²SCAN", "program": "our DFT code", "energy_above_hull_meV_per_atom": 106, "magnetic_order": "antiferromagnetic"}, "notes_on_the_results": {"notes": ["Within 1.5 eV of the Fermi level the density of states, per eV and atom and averaged over about 0.1 eV, is highest (1.01) at −1.15 eV. It stays above half of that from −2.88 to −0.73 eV, which reaches beyond those 1.5 eV. Within 1.5 eV of the Fermi level it is lowest (0.22) at the Fermi level.", "The remaining notes are on the crystal's structure and ground state.", "Only some starts reach its moments, and DFT often gives such a metal moments that the real one lacks, so this one's may not be real."]}, "run_times": {"this_property": ["Our DFT code, r²SCAN single point with density of states (18 atoms, 180 k-points, 968-point k-mesh for the density of states, spin-polarised): 53 s on 16 vCPUs (AMD EPYC)."]}}